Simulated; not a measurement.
{"formula": "Y5Bi4Te", "space_group": "Immm", "property": "optical response and colour of a metal", "method": {"name": "r²SCAN+rVV10", "program": "dft", "known_error": "In our tests on 21 metals, its reflectance near 633 nm missed the measured one by 4 percentage points in the median, but by 19 to 28 in copper, TiN and AuAl₂, and in an earlier test by 38 in VN."}, "notes": ["The spectrum is that of independent particles, without local fields or spin–orbit coupling. The free electrons' damping isn't calculated, but taken as 0.1 eV. The transitions between bands are smeared by 0.1 eV, and their lifetimes, which would smooth peaks and dips, are left out.", "A reflectance is a flat surface's at normal incidence, and the colour is that of its mirror reflection in daylight. They and ε are means over polarisations. The film is free-standing and has that mean ε, and the sunlight is AM1.5G. The sphere is far smaller than the wavelength, and a value for a range is a mean over photon energy.", "The lowest plasmon is taken as the first energy at which ε₁ rises through zero with an ε₂ under 2, or under 5 if that zero is sharp. The strongest peak of energy loss can lie far higher."], "structure": {"cell": {"a": 4.433, "b": 6.266, "c": 22.128}, "sites": [["Y", "2a", 0, 0, 0], ["Y", "4i", 0, 0, 0.1998], ["Y", "4i", 0, 0, 0.3981], ["Bi", "4j", 0.5, 0, 0.0992], ["Bi", "4j", 0.5, 0, 0.3003], ["Te", "2d", 0.5, 0, 0.5]], "relaxed_in": "r²SCAN+rVV10", "starting_structure": "a calculated one from the Alexandria database"}, "values": {"unscreened_plasma_energy_of_free_electrons_eV": 3.1, "least_unscreened_plasma_energy_over_polarisations_eV": 3.0, "polarisation_of_plasmon_and_onset": "none, as they are those of the mean ε", "lowest_plasmon_eV": 0.79, "interband_onset_eV": null, "width_of_clear_window_above_plasmon_eV": 0.0, "reflectance_percent": {"450 nm": 40, "550 nm": 41, "633 nm": 39, "650 nm": 39}, "permittivity_at_633_nm": {"ε1": 12, "ε2": 11}, "interband_ε2": {"0.5 eV": 1.6, "0.75 eV": 1.2, "1 eV": 3.1, "1.25 eV": 6.6, "1.5 eV": 7.7, "2 eV": 11, "3 eV": 12, "5 eV": 8.6}, "colour_CIELAB": {"L*": 70, "a*": -1, "b*": 0, "C*": 1}, "sunlight_absorbed_by_an_opaque_piece_percent": 61, "daylight_through_a_10_nm_film_percent": 33, "width_of_hyperbolic_range_eV": 0.0, "absorption_of_a_small_sphere_in_water_um2_per_um3": {"400 to 700 nm": 11, "700 to 1350 nm": 4.1}, "mean_interband_ε2_from_800_to_2500_nm": 4.0}, "ground_state": {"method": "r²SCAN+rVV10", "program": "dft", "energy_above_hull_meV_per_atom": 4, "magnetic_order": "none"}, "notes_on_the_results": {"notes": ["The free electrons' plasma energy is 3.10 eV (3.1 along a, 3.2 along b and 3.0 along c). With the transitions between bands, the lowest plasmon lies at 0.79 eV, where the mean ε₁ rises through zero and ε₂, with the free electrons' part, is 3.3. With such a loss a zero counts only if its width is under a fifth of its energy, and this one's width is 0.13 eV, which depends on the assumed damping. By axis, the lowest plasmons are: 0.78 eV along a, 0.78 eV along b and 0.81 eV along c.", "Up to 8 eV, the mean ε₂ of the transitions between bands has a local peak of 13 at 2.3 eV. It is already over 1 at 0.3 eV, the lowest energy that is looked at, so no onset is given. It is over 1 at the plasmon, so no clear window, in which it would stay under 1, opens there.", "Between 0.5 and 5 eV, a small sphere of it in water absorbs with its most prominent peak at 0.73 eV, where its cross-section for each volume is 21 μm² per μm³ and ε is −3.0 + 3.4i for the polarisation that absorbs most. By 5 eV that cross-section has risen further, to 58. The sphere's plasmon needs ε₁ near −3.5 and a small ε₂.", "From 4.41 eV to 4.58 eV, ε₁ is negative for one polarisation and positive for another. But to count as hyperbolic it has to be larger in size than ε₂ in both, and no such range is 0.05 eV wide. Within that stretch it comes nearest at 4.48 eV, where ε is 0.55 + 12i along a, −0.50 + 12i along b and −0.02 + 11i along c."]}, "run_times": {"this_property": ["r²SCAN+rVV10 single point with independent-particle optics (10 atoms, 240 k-points, 120-point k-mesh for the optics, 175 bands, k·p interpolation between the k-points): 54 s on 16 vCPUs (AMD EPYC)."]}}